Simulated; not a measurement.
{"film": "amorphous SiOₓ with x = 1.75", "gas": "HBr", "bond": "Si–O", "reaction": "Si–O + HBr → Si–Br + H–O", "method": "Plane-wave PAW DFT in VASP 6.6.1, at Γ, in fixed periodic cells with one molecule and no spin. The learned potential PET-MAD, with D3(BJ), proposed paths from each bond's roomiest sides, chose the bonds that DFT repeats, and chose the optimiser's steps. r²SCAN+rVV10 converged every minimum and saddle on its own forces at 400 eV, and relaxed down both sides of each saddle. Vibrations, and the energies that an outcome or a doubt quotes, are also at those settings. The other energies are single points at those structures, at 600 eV and with harder PAW datasets for most non-metals, in r²SCAN+rVV10, r²SCAN, rev-vdW-DF2 and PBE0-D3(BJ), of which the last three may prefer other structures. The top and the products were also tried as a triplet and with opposed spins, in r²SCAN+rVV10.", "cells": "The film is modelled by 5 periodic cells, with no surface, which were chosen from 12 for a low energy and a wide gap. Each was built from chosen groups, with no dangling bond, by Wooten, Winer and Weaire's bond switching on our own rough springs, at a chosen 2.2 g/cm³, so its chemistry is assumed, and a deposited film has more defects. The learned potential PET-MAD-S 1.6 then relaxed each, with or without a brief anneal, and kept whichever of 30 or more local disturbances lowered it, and r²SCAN+rVV10 relaxed it to zero stress. This record uses 3 of them, with their atoms relaxed again in VASP.", "atoms_in_a_cell": {"Si": 40, "O": 70}, "check_against_measurements": "These reactions missed our check against the literature, which is thin, and covers only H₂O and H₂ at Si–O, Ge–O, Si–Si and Si–N. With zero-point energies, r²SCAN+rVV10's lowest energies of reaction were 0.5 to 1.6 eV under four measured enthalpies, in silica, a sodium silicate and amorphous silicon, with one sign right. That mean error of 1.1 eV, or 530% of their size, misses both our first mark of 35% and the looser 0.3 eV that replaced it. Looking afterwards, we found each measured value between our lowest and typical ones, so these quickly made cells' most strained bonds are probably weaker than those that such measurements see. Only two of three measured orders were right, as H₂ came out harder to free from silicon than from its nitride. Two barriers met their mark of 25% on average, which says little: H₂'s release from silicon was 36% too high, and SiO₂'s typical barrier for H₂O matched a value that a model only extrapolates from the growth of cracks.", "known_errors": "In 14 such reactions of small molecules, all four functionals put the top too low against CCSD(T), by 0.16 to 0.23 eV on average (12 to 18%). So their agreement doesn't bound the error, and a rate may be 10³ to 10⁴ times too high at 25 °C, though tunnelling would raise the true one. Their energies of reaction were 0.03 to 0.05 eV off (4 to 8%). At 26 bonds in films, none of them a sulphide or selenide, our second DFT code agreed in r²SCAN+rVV10 to about 0.01 eV (1 to 2%). So did a 2×2×2 mesh, but for In₂O₃ and silicon's Si–Si, where it was 0.05 to 0.08 eV higher (3 to 13%). The search can miss the molecule's lowest pose near a bond, which leaves a barrier too low. The rest is by the learned potential. In a cell twice as wide, tops moved by 0.05 eV on average (3%) and products by 0.08 eV (13%), mostly down. The choice of random bonds leaves a typical value unsure by about 0.2 eV (11% of a top, and 27% of an energy of reaction), and a lowest value depends on these cells' few most strained bonds. In eight cases of silicon's compounds with no metal, a search with twice the effort moved no lowest or median top or energy of reaction by over 0.07 eV (7% of their mean size).", "definitions": "The molecule H–Y splits across one of the film's bonds M–X, to give M–Y and X–H. Here M is Si, X is O, and Y is the molecule's Br. Energies over the free gas include the strain of making room in a cell of fixed volume, which a surface would spare, and which can outweigh the bonds' own energies in a dense film or for a large molecule. The molecule reacts alone, inside the film. A second molecule, a surface, a charge or a radical can lower the barrier greatly. Other reactions, as where H goes to an atom that isn't bonded to M, weren't searched, and may be easier or end lower. These products too may lie lower once they have moved further apart. The top is the path's highest saddle, and the barrier counts from the lowest minimum found before it, which is usually the intact molecule near the bond or bound to M. Its way through the film to that minimum isn't included, and may be the slower step. The potential also proposed other forms of the molecule and of the products near the path's two ends, and the ways between those and the path weren't followed. The energy of reaction is that of the products' lowest form found. Where the film relaxed lower once the gas was taken away, energies count from that. Rates are for one bond, by harmonic transition-state theory, with no tunnelling or back reaction. Only the molecule, M, X and X's own H vibrate, none more softly than 60 cm⁻¹. A prefactor goes with the barrier as given, and so holds the zero-point term. The rate at 1 bar is the rate once there times the chance that a molecule is there, in equilibrium with an ideal gas, and free energies have each gas at 1 bar. The film needn't last at these temperatures.", "search": "The cells have 420 such bonds. The potential searched 24 at random, and 24 more whose tops or products were their cell's lowest in a quicker look at the rest. At the random ones it found a saddle at 19 and products that didn't last at 5. Those counts aren't DFT's.", "summary_eV": {"the lowest top over the free gas": {"r²SCAN+rVV10": 0.3, "r²SCAN": 0.63, "rev-vdW-DF2": 0.31, "PBE0-D3(BJ)": 0.28}, "the barrier at the bond with the lowest top": {"r²SCAN+rVV10": 0.48, "r²SCAN": 0.47, "rev-vdW-DF2": 0.38, "PBE0-D3(BJ)": 0.46}, "the lowest energy of reaction": {"r²SCAN+rVV10": -0.45, "r²SCAN": -0.12, "rev-vdW-DF2": -0.33, "PBE0-D3(BJ)": -0.49}, "a typical top over the free gas": {"r²SCAN+rVV10": 1.56, "r²SCAN": 1.91, "rev-vdW-DF2": 1.54, "PBE0-D3(BJ)": 1.58, "note": "It's over 3 bonds. M and X stay bonded at 2 of them. A doubt at one of them: The path's own end is only 0.06 eV under its top, so the way on to the products' lowest form may pass higher."}, "a typical barrier": {"r²SCAN+rVV10": 1.4, "r²SCAN": 1.41, "rev-vdW-DF2": 1.29, "PBE0-D3(BJ)": 1.42, "note": "It's over 3 bonds. M and X stay bonded at 2 of them. A doubt at one of them: The path's own end is only 0.06 eV under its top, so the way on to the products' lowest form may pass higher."}, "a typical energy of reaction": {"r²SCAN+rVV10": 1.31, "r²SCAN": 1.66, "rev-vdW-DF2": 1.24, "PBE0-D3(BJ)": 1.31, "note": "It's over 3 bonds. M and X stay bonded at 2 of them."}}, "methods_agree_on": {"the sign of the lowest energy of reaction": true, "the sign of a typical energy of reaction": true, "the order of the bonds' tops": true, "the order of their energies of reaction": true}, "bonds": [{"cell": 1, "atoms_M_and_X": [31, 48], "chosen_for": "low products", "outcome": "The path has one saddle. The barrier counts from another minimum of the molecule's, which lies 0.56 eV under the path's start.", "over_the_free_gas_and_the_bare_film_eV": {"before the top": {"r²SCAN+rVV10": -0.14, "r²SCAN": 0.19, "rev-vdW-DF2": 0.0, "PBE0-D3(BJ)": -0.14}, "top": {"r²SCAN+rVV10": 2.5, "r²SCAN": 2.86, "rev-vdW-DF2": 2.43, "PBE0-D3(BJ)": 2.52}, "products": {"r²SCAN+rVV10": -0.45, "r²SCAN": -0.12, "rev-vdW-DF2": -0.33, "PBE0-D3(BJ)": -0.49}}, "barrier_eV": {"r²SCAN+rVV10": 2.64, "r²SCAN": 2.66, "rev-vdW-DF2": 2.43, "PBE0-D3(BJ)": 2.66}, "r²SCAN+rVV10": {"zero-point_energies_to_add_eV": {"before the top": 0.06, "top": 0.06, "products": 0.14}, "top's_imaginary_wavenumber_with_the_rest_of_the_film_held_per_cm": 607, "bare_film": {"M's_neighbours_Å": "O 1.61, O 1.63, O 1.63, O 1.64", "X's_neighbours_Å": "Si 1.64, Si 1.64", "angles_at_X_from_M_degrees": [128], "distances_Å": {"M–X": 1.64}, "Bader_charges": {"M": 3.26, "X": -1.64}, "gap_at_Γ_eV": {"r²SCAN+rVV10": 5.02, "PBE0-D3(BJ)": 6.75}}, "before the top": {"distances_Å": {"M–X": 1.63, "M–Y": 3.57, "Y–H": 1.43, "X–H": 4.3}, "Bader_charges": {"M": 3.26, "X": -1.63, "Y": -0.15, "H": 0.17}, "Y's_neighbours_Å": "H 1.43", "gap_at_Γ_eV": {"r²SCAN+rVV10": 5.03, "PBE0-D3(BJ)": 6.75}}, "top": {"distances_Å": {"M–X": 1.9, "M–Y": 2.3, "Y–H": 3.75, "X–H": 1.46}, "Bader_charges": {"M": 3.15, "X": -1.55, "Y": -0.68, "H": 0.61}, "other_bonds_changed": {"made": {"O–H(H)": 1}}, "gap_at_Γ_eV": {"r²SCAN+rVV10": 4.94, "PBE0-D3(BJ)": 6.66}}, "products": {"distances_Å": {"M–X": 3.12, "M–Y": 2.18, "Y–H": 5.67, "X–H": 0.97}, "Bader_charges": {"M": 3.15, "X": -1.48, "Y": -0.69, "H": 0.66}, "Y's_neighbours_Å": "Si 2.18", "gap_at_Γ_eV": {"r²SCAN+rVV10": 5.08, "PBE0-D3(BJ)": 6.81}}, "atoms_about_M_at_the_top_Å": "Si(M) 0.00 0.00 0.00; O 1.30 1.00 0.05; O -1.56 0.15 -0.51; O 0.31 -1.77 0.17; H(H) 0.11 -1.66 -0.90; O(X) 0.48 -0.55 -1.76; Br(Y) -0.54 0.34 2.21; Si 1.35 2.61 0.19; Si 1.95 -1.00 -2.33; Si 1.59 -2.85 -0.17; O 2.52 -2.04 -1.20; O 3.02 0.17 -2.51; O 0.72 -4.02 -0.81; O 1.88 -1.85 -3.71", "rates": {"25 °C": {"log10_prefactor_per_s": 12.2, "log10_rate_once_there_per_s": -32.5, "log10_rate_at_1_bar_per_s": -38.3, "its_range_over_the_methods": [-44.3, -37.1], "free_energy_of_reaction_eV": 0.14}, "400 °C": {"log10_prefactor_per_s": 12.2, "log10_rate_once_there_per_s": -7.6, "log10_rate_at_1_bar_per_s": -14.1, "its_range_over_the_methods": [-16.8, -13.6], "free_energy_of_reaction_eV": 0.71}, "900 °C": {"log10_prefactor_per_s": 12.2, "log10_rate_once_there_per_s": 0.9, "log10_rate_at_1_bar_per_s": -5.8, "its_range_over_the_methods": [-7.3, -5.5], "free_energy_of_reaction_eV": 1.43}}}, "doubts": ["Some of these results are doubtful; see the notes after them."], "notes_on_the_results": {"doubts": ["The path's stretches weren't all joined by saddles' own descents, so it may have a further hump."]}}, {"cell": 2, "atoms_M_and_X": [31, 98], "chosen_for": "being typical", "outcome": "The path has one saddle. The barrier counts from another minimum of the molecule's, which lies 0.06 eV under the path's start. The products' lowest form is 0.28 eV under the path's own end. M and X stay bonded in the products.", "over_the_free_gas_and_the_bare_film_eV": {"before the top": {"r²SCAN+rVV10": 0.79, "r²SCAN": 1.15, "rev-vdW-DF2": 0.85, "PBE0-D3(BJ)": 0.79}, "top": {"r²SCAN+rVV10": 1.53, "r²SCAN": 1.89, "rev-vdW-DF2": 1.53, "PBE0-D3(BJ)": 1.54}, "products": {"r²SCAN+rVV10": 1.17, "r²SCAN": 1.53, "rev-vdW-DF2": 1.14, "PBE0-D3(BJ)": 1.17}}, "barrier_eV": {"r²SCAN+rVV10": 0.74, "r²SCAN": 0.74, "rev-vdW-DF2": 0.67, "PBE0-D3(BJ)": 0.76}, "r²SCAN+rVV10": {"zero-point_energies_to_add_eV": {"before the top": 0.07, "top": 0.0, "products": 0.14}, "top's_imaginary_wavenumber_with_the_rest_of_the_film_held_per_cm": 558, "bare_film": {"M's_neighbours_Å": "O 1.63, O 1.63, O 1.65, Si 2.38", "X's_neighbours_Å": "Si 1.63, Si 1.63", "angles_at_X_from_M_degrees": [147], "distances_Å": {"M–X": 1.63}, "Bader_charges": {"M": 2.4, "X": -1.64}, "gap_at_Γ_eV": {"r²SCAN+rVV10": 4.66, "PBE0-D3(BJ)": 6.37}}, "before the top": {"distances_Å": {"M–X": 1.63, "M–Y": 3.15, "Y–H": 1.43, "X–H": 3.78}, "Bader_charges": {"M": 2.37, "X": -1.64, "Y": -0.16, "H": 0.19}, "Y's_neighbours_Å": "H 1.43", "gap_at_Γ_eV": {"r²SCAN+rVV10": 4.69, "PBE0-D3(BJ)": 6.39}}, "top": {"distances_Å": {"M–X": 1.78, "M–Y": 2.92, "Y–H": 1.72, "X–H": 1.23}, "Bader_charges": {"M": 2.21, "X": -1.54, "Y": -0.53, "H": 0.48}, "gap_at_Γ_eV": {"r²SCAN+rVV10": 4.63, "PBE0-D3(BJ)": 6.29}}, "products": {"distances_Å": {"M–X": 1.82, "M–Y": 2.48, "Y–H": 3.96, "X–H": 1.0}, "Bader_charges": {"M": 2.33, "X": -1.55, "Y": -0.67, "H": 0.68}, "Y's_neighbours_Å": "Si 2.48", "gap_at_Γ_eV": {"r²SCAN+rVV10": 4.27, "PBE0-D3(BJ)": 5.86}}, "atoms_about_M_at_the_top_Å": "Si(M) 0.00 0.00 0.00; O -1.33 -0.85 -0.38; O -0.47 0.57 1.47; O(X) 0.01 1.05 -1.43; H(H) 0.43 0.08 -2.08; Si 2.36 -0.52 0.04; O 0.07 -2.53 1.15; Br(Y) 0.83 -1.58 -2.32; Si -0.74 2.07 -2.57; O -0.56 3.61 -2.11; O 0.15 1.75 -3.90; O 1.13 -1.77 -5.19", "rates": {"25 °C": {"log10_prefactor_per_s": 13.7, "log10_rate_once_there_per_s": 1.3, "log10_rate_at_1_bar_per_s": -20.9, "its_range_over_the_methods": [-26.9, -20.9], "free_energy_of_reaction_eV": 1.77}, "400 °C": {"log10_prefactor_per_s": 13.2, "log10_rate_once_there_per_s": 7.6, "log10_rate_at_1_bar_per_s": -6.5, "its_range_over_the_methods": [-9.2, -6.5], "free_energy_of_reaction_eV": 2.36}, "900 °C": {"log10_prefactor_per_s": 13.0, "log10_rate_once_there_per_s": 9.8, "log10_rate_at_1_bar_per_s": -1.4, "its_range_over_the_methods": [-3.0, -1.4], "free_energy_of_reaction_eV": 3.11}}}, "doubts": ["Some of these results are doubtful; see the notes after them."], "notes_on_the_results": {"doubts": ["The path's own end is only 0.06 eV under its top, so the way on to the products' lowest form may pass higher."]}}, {"cell": 3, "atoms_M_and_X": [3, 49], "chosen_for": "a low top", "outcome": "The path has one saddle. With the rest of the film held, the reacting atoms have no unstable vibration at the top, so their softest stands in for it, and any rate is rougher.", "over_the_free_gas_and_the_bare_film_eV": {"before the top": {"r²SCAN+rVV10": -0.18, "r²SCAN": 0.16, "rev-vdW-DF2": -0.07, "PBE0-D3(BJ)": -0.19}, "top": {"r²SCAN+rVV10": 0.3, "r²SCAN": 0.63, "rev-vdW-DF2": 0.31, "PBE0-D3(BJ)": 0.28}, "products": {"r²SCAN+rVV10": -0.17, "r²SCAN": 0.14, "rev-vdW-DF2": -0.16, "PBE0-D3(BJ)": -0.23}}, "barrier_eV": {"r²SCAN+rVV10": 0.48, "r²SCAN": 0.47, "rev-vdW-DF2": 0.38, "PBE0-D3(BJ)": 0.46}, "r²SCAN+rVV10": {"zero-point_energies_to_add_eV": {"before the top": 0.05, "top": 0.12, "products": 0.15}, "bare_film": {"M's_neighbours_Å": "O 1.62, O 1.63, O 1.65, Si 2.37", "X's_neighbours_Å": "Si 1.64, Si 1.65", "angles_at_X_from_M_degrees": [135], "distances_Å": {"M–X": 1.65}, "Bader_charges": {"M": 2.45, "X": -1.64}, "gap_at_Γ_eV": {"r²SCAN+rVV10": 4.81, "PBE0-D3(BJ)": 6.54}}, "before the top": {"distances_Å": {"M–X": 1.66, "M–Y": 3.57, "Y–H": 1.45, "X–H": 2.84}, "Bader_charges": {"M": 2.46, "X": -1.64, "Y": -0.23, "H": 0.24}, "Y's_neighbours_Å": "H 1.45", "gap_at_Γ_eV": {"r²SCAN+rVV10": 4.8, "PBE0-D3(BJ)": 6.54}}, "top": {"distances_Å": {"M–X": 2.19, "M–Y": 2.48, "Y–H": 2.23, "X–H": 0.98}, "Bader_charges": {"M": 2.14, "X": -1.48, "Y": -0.63, "H": 0.64}, "gap_at_Γ_eV": {"r²SCAN+rVV10": 4.66, "PBE0-D3(BJ)": 6.32}}, "products": {"distances_Å": {"M–X": 3.09, "M–Y": 2.25, "Y–H": 3.26, "X–H": 0.97}, "Bader_charges": {"M": 2.28, "X": -1.5, "Y": -0.66, "H": 0.68}, "Y's_neighbours_Å": "Si 2.25", "gap_at_Γ_eV": {"r²SCAN+rVV10": 4.88, "PBE0-D3(BJ)": 6.6}}, "atoms_about_M_at_the_top_Å": "Si(M) 0.00 0.00 0.00; O 0.95 1.11 -0.76; O 1.02 -0.44 1.22; O(X) -0.12 -0.70 -2.07; Si -1.92 1.11 0.81; Br(Y) -1.17 -2.18 0.08; H(H) -0.77 -1.43 -1.98; Si 0.88 -0.75 -3.41; O 2.37 -0.43 -2.94; O 0.51 0.46 -4.41; O 0.68 -2.19 -4.08", "rates": {"25 °C": {"log10_prefactor_per_s": 10.9, "log10_rate_once_there_per_s": 2.8, "log10_rate_at_1_bar_per_s": -2.3, "its_range_over_the_methods": [-7.8, -1.9], "free_energy_of_reaction_eV": 0.42}, "400 °C": {"log10_prefactor_per_s": 11.6, "log10_rate_once_there_per_s": 8.0, "log10_rate_at_1_bar_per_s": 1.7, "its_range_over_the_methods": [-0.7, 1.9], "free_energy_of_reaction_eV": 0.99}, "900 °C": {"log10_prefactor_per_s": 11.9, "log10_rate_once_there_per_s": 9.8, "log10_rate_at_1_bar_per_s": 3.2, "its_range_over_the_methods": [1.8, 3.3], "free_energy_of_reaction_eV": 1.73}}}}, {"cell": 3, "atoms_M_and_X": [11, 73], "chosen_for": "a low top", "outcome": "The path has 2 saddles. With the rest of the film held, the reacting atoms have no unstable vibration at the top, so their softest stands in for it, and any rate is rougher.", "over_the_free_gas_and_the_bare_film_eV": {"before the top": {"r²SCAN+rVV10": -0.43, "r²SCAN": -0.11, "rev-vdW-DF2": -0.36, "PBE0-D3(BJ)": -0.44}, "top": {"r²SCAN+rVV10": 0.58, "r²SCAN": 0.89, "rev-vdW-DF2": 0.66, "PBE0-D3(BJ)": 0.49}, "products": {"r²SCAN+rVV10": 0.09, "r²SCAN": 0.4, "rev-vdW-DF2": 0.14, "PBE0-D3(BJ)": 0.03}}, "barrier_eV": {"r²SCAN+rVV10": 1.01, "r²SCAN": 1.0, "rev-vdW-DF2": 1.02, "PBE0-D3(BJ)": 0.93}, "r²SCAN+rVV10": {"zero-point_energies_to_add_eV": {"before the top": 0.04, "top": 0.15, "products": 0.14}, "each_step's_start,_saddle_and_end_over_the_path's_start,_at_the_search's_settings,_eV": [[0.0, 1.0, 0.85], [0.85, 1.02, 0.56]], "bare_film": {"M's_neighbours_Å": "O 1.62, O 1.62, O 1.63, Si 2.32", "X's_neighbours_Å": "Si 1.63, Si 1.63", "angles_at_X_from_M_degrees": [129], "distances_Å": {"M–X": 1.63}, "Bader_charges": {"M": 2.47, "X": -1.62}, "gap_at_Γ_eV": {"r²SCAN+rVV10": 4.81, "PBE0-D3(BJ)": 6.54}}, "before the top": {"distances_Å": {"M–X": 1.64, "M–Y": 3.83, "Y–H": 1.43, "X–H": 3.09}, "Bader_charges": {"M": 2.44, "X": -1.63, "Y": -0.11, "H": 0.14}, "Y's_neighbours_Å": "H 1.43", "gap_at_Γ_eV": {"r²SCAN+rVV10": 4.8, "PBE0-D3(BJ)": 6.53}}, "top": {"distances_Å": {"M–X": 2.0, "M–Y": 2.34, "Y–H": 3.71, "X–H": 0.99}, "Bader_charges": {"M": 2.38, "X": -1.53, "Y": -0.67, "H": 0.68}, "gap_at_Γ_eV": {"r²SCAN+rVV10": 4.78, "PBE0-D3(BJ)": 6.49}}, "products": {"distances_Å": {"M–X": 2.47, "M–Y": 2.25, "Y–H": 3.23, "X–H": 0.98}, "Bader_charges": {"M": 2.31, "X": -1.5, "Y": -0.67, "H": 0.68}, "Y's_neighbours_Å": "Si 2.25", "gap_at_Γ_eV": {"r²SCAN+rVV10": 4.87, "PBE0-D3(BJ)": 6.59}}, "atoms_about_M_at_the_top_Å": "Si(M) 0.00 0.00 0.00; O -0.04 1.27 -1.03; O -1.64 0.17 0.29; O(X) -0.51 -1.92 0.29; Si 0.57 0.52 2.17; Br(Y) 1.82 -0.88 -1.19; H(H) -1.47 -2.04 0.08; Si -3.10 -0.25 -0.08; Si 0.15 -3.06 1.30; O 1.67 -2.60 1.37; O -3.04 -1.87 -0.38; O -0.58 -3.04 2.75; O -0.09 -4.42 0.52; Si -3.38 -2.69 -1.75", "rates": {"25 °C": {"log10_prefactor_per_s": 9.6, "log10_rate_once_there_per_s": -7.5, "log10_rate_at_1_bar_per_s": -7.9, "its_range_over_the_methods": [-12.9, -6.4], "free_energy_of_reaction_eV": 0.68}, "400 °C": {"log10_prefactor_per_s": 10.3, "log10_rate_once_there_per_s": 2.7, "log10_rate_at_1_bar_per_s": -1.0, "its_range_over_the_methods": [-3.3, -0.3], "free_energy_of_reaction_eV": 1.25}, "900 °C": {"log10_prefactor_per_s": 10.5, "log10_rate_once_there_per_s": 6.1, "log10_rate_at_1_bar_per_s": 1.4, "its_range_over_the_methods": [0.1, 1.9], "free_energy_of_reaction_eV": 1.99}}}}, {"cell": 3, "atoms_M_and_X": [25, 67], "chosen_for": "being typical", "outcome": "The path has one saddle. With the rest of the film held, the reacting atoms have no unstable vibration at the top, so their softest stands in for it, and any rate is rougher. M and X stay bonded in the products.", "over_the_free_gas_and_the_bare_film_eV": {"before the top": {"r²SCAN+rVV10": -0.15, "r²SCAN": 0.17, "rev-vdW-DF2": -0.05, "PBE0-D3(BJ)": -0.17}, "top": {"r²SCAN+rVV10": 1.63, "r²SCAN": 1.97, "rev-vdW-DF2": 1.63, "PBE0-D3(BJ)": 1.64}, "products": {"r²SCAN+rVV10": 1.35, "r²SCAN": 1.7, "rev-vdW-DF2": 1.29, "PBE0-D3(BJ)": 1.33}}, "barrier_eV": {"r²SCAN+rVV10": 1.78, "r²SCAN": 1.8, "rev-vdW-DF2": 1.67, "PBE0-D3(BJ)": 1.81}, "r²SCAN+rVV10": {"zero-point_energies_to_add_eV": {"before the top": 0.05, "top": 0.11, "products": 0.13}, "bare_film": {"M's_neighbours_Å": "O 1.59, O 1.62, O 1.62, O 1.62", "X's_neighbours_Å": "Si 1.61, Si 1.62", "angles_at_X_from_M_degrees": [127], "distances_Å": {"M–X": 1.62}, "Bader_charges": {"M": 3.26, "X": -1.63}, "gap_at_Γ_eV": {"r²SCAN+rVV10": 4.81, "PBE0-D3(BJ)": 6.54}}, "before the top": {"distances_Å": {"M–X": 1.62, "M–Y": 4.47, "Y–H": 1.43, "X–H": 2.46}, "Bader_charges": {"M": 3.26, "X": -1.64, "Y": -0.15, "H": 0.17}, "Y's_neighbours_Å": "H 1.43", "gap_at_Γ_eV": {"r²SCAN+rVV10": 4.79, "PBE0-D3(BJ)": 6.53}}, "top": {"distances_Å": {"M–X": 1.84, "M–Y": 2.63, "Y–H": 2.01, "X–H": 1.01}, "Bader_charges": {"M": 3.15, "X": -1.54, "Y": -0.63, "H": 0.64}, "gap_at_Γ_eV": {"r²SCAN+rVV10": 4.71, "PBE0-D3(BJ)": 6.38}}, "products": {"distances_Å": {"M–X": 2.02, "M–Y": 2.29, "Y–H": 3.14, "X–H": 0.99}, "Bader_charges": {"M": 3.14, "X": -1.55, "Y": -0.68, "H": 0.7}, "Y's_neighbours_Å": "Si 2.29", "gap_at_Γ_eV": {"r²SCAN+rVV10": 4.82, "PBE0-D3(BJ)": 6.53}}, "atoms_about_M_at_the_top_Å": "Si(M) 0.00 0.00 0.00; O 1.38 0.59 0.62; O 0.09 -1.63 -0.08; O -0.92 0.55 1.25; O(X) -1.46 0.17 -1.10; H(H) -1.02 0.17 -2.02; Br(Y) 0.89 0.67 -2.38; Si -0.16 -2.69 -1.27; Si 2.92 0.13 0.62; Si -2.62 1.36 -0.90; O -1.77 2.72 -0.81; O -1.71 -2.48 -1.76; O -3.38 1.02 0.47; O -3.59 1.20 -2.14", "rates": {"25 °C": {"log10_prefactor_per_s": 10.9, "log10_rate_once_there_per_s": -19.1, "log10_rate_at_1_bar_per_s": -24.6, "its_range_over_the_methods": [-30.3, -24.5], "free_energy_of_reaction_eV": 1.94}, "400 °C": {"log10_prefactor_per_s": 11.3, "log10_rate_once_there_per_s": -2.0, "log10_rate_at_1_bar_per_s": -8.2, "its_range_over_the_methods": [-10.8, -8.2], "free_energy_of_reaction_eV": 2.52}, "900 °C": {"log10_prefactor_per_s": 11.4, "log10_rate_once_there_per_s": 3.8, "log10_rate_at_1_bar_per_s": -2.6, "its_range_over_the_methods": [-4.0, -2.6], "free_energy_of_reaction_eV": 3.27}}}}, {"cell": 3, "atoms_M_and_X": [34, 57], "chosen_for": "being typical", "outcome": "The path has one saddle. With the rest of the film held, the reacting atoms have no unstable vibration at the top, so their softest stands in for it, and any rate is rougher.", "over_the_free_gas_and_the_bare_film_eV": {"before the top": {"r²SCAN+rVV10": -0.16, "r²SCAN": 0.18, "rev-vdW-DF2": -0.06, "PBE0-D3(BJ)": -0.16}, "top": {"r²SCAN+rVV10": 1.51, "r²SCAN": 1.87, "rev-vdW-DF2": 1.46, "PBE0-D3(BJ)": 1.54}, "products": {"r²SCAN+rVV10": 1.4, "r²SCAN": 1.76, "rev-vdW-DF2": 1.3, "PBE0-D3(BJ)": 1.42}}, "barrier_eV": {"r²SCAN+rVV10": 1.67, "r²SCAN": 1.69, "rev-vdW-DF2": 1.52, "PBE0-D3(BJ)": 1.7}, "r²SCAN+rVV10": {"zero-point_energies_to_add_eV": {"before the top": 0.05, "top": 0.1, "products": 0.14}, "bare_film": {"M's_neighbours_Å": "O 1.62, O 1.63, O 1.63, O 1.64", "X's_neighbours_Å": "Si 1.62, Si 1.63", "angles_at_X_from_M_degrees": [137], "distances_Å": {"M–X": 1.63}, "Bader_charges": {"M": 3.26, "X": -1.63}, "gap_at_Γ_eV": {"r²SCAN+rVV10": 4.81, "PBE0-D3(BJ)": 6.54}}, "before the top": {"distances_Å": {"M–X": 1.63, "M–Y": 4.05, "Y–H": 1.43, "X–H": 2.99}, "Bader_charges": {"M": 3.26, "X": -1.63, "Y": -0.12, "H": 0.16}, "Y's_neighbours_Å": "H 1.43", "gap_at_Γ_eV": {"r²SCAN+rVV10": 4.82, "PBE0-D3(BJ)": 6.55}}, "top": {"distances_Å": {"M–X": 1.86, "M–Y": 2.7, "Y–H": 2.1, "X–H": 1.02}, "Bader_charges": {"M": 3.17, "X": -1.55, "Y": -0.65, "H": 0.66}, "gap_at_Γ_eV": {"r²SCAN+rVV10": 4.53, "PBE0-D3(BJ)": 6.19}}, "products": {"distances_Å": {"M–X": 2.14, "M–Y": 2.33, "Y–H": 2.45, "X–H": 0.98}, "Bader_charges": {"M": 3.11, "X": -1.49, "Y": -0.66, "H": 0.67}, "Y's_neighbours_Å": "Si 2.33", "gap_at_Γ_eV": {"r²SCAN+rVV10": 4.8, "PBE0-D3(BJ)": 6.51}}, "atoms_about_M_at_the_top_Å": "Si(M) 0.00 0.00 0.00; O 0.05 1.58 -0.34; O 1.05 -0.40 1.17; O 0.66 -0.89 -1.25; O(X) -1.75 -0.38 -0.50; H(H) -2.21 -0.28 0.40; Br(Y) -1.42 0.25 2.28; Si -2.67 -0.11 -1.92; O -1.80 -0.70 -3.12; O -2.87 1.48 -2.06; O -4.06 -0.90 -1.73; O -4.15 -0.80 1.78", "rates": {"25 °C": {"log10_prefactor_per_s": 11.0, "log10_rate_once_there_per_s": -17.2, "log10_rate_at_1_bar_per_s": -22.6, "its_range_over_the_methods": [-28.6, -21.7], "free_energy_of_reaction_eV": 1.99}, "400 °C": {"log10_prefactor_per_s": 11.4, "log10_rate_once_there_per_s": -1.1, "log10_rate_at_1_bar_per_s": -7.4, "its_range_over_the_methods": [-10.1, -7.0], "free_energy_of_reaction_eV": 2.57}, "900 °C": {"log10_prefactor_per_s": 11.5, "log10_rate_once_there_per_s": 4.3, "log10_rate_at_1_bar_per_s": -2.1, "its_range_over_the_methods": [-3.6, -1.9], "free_energy_of_reaction_eV": 3.3}}}}], "run_times": ["r²SCAN+rVV10 relaxation of the film alone, in VASP, 3 runs (110 atoms): 232 to 290 s each on 16 vCPUs (AMD EPYC, Intel Xeon).", "a search for the reaction's paths with the learned potential PET-MAD and D3(BJ), 3 runs (112 atoms): 4,316 to 6,889 s each on 8 vCPUs (AMD EPYC, Intel Xeon).", "r²SCAN+rVV10 search for the saddle and its two sides, in VASP, with the learned potential PET-MAD choosing the steps, 6 runs (112 atoms): 1,774 to 4,675 s each on 16 vCPUs (AMD EPYC, Intel Xeon).", "r²SCAN+rVV10 relaxation of the products, in VASP, with the learned potential PET-MAD choosing the steps, 6 runs (112 atoms): 245 to 575 s each on 16 vCPUs (AMD EPYC, Intel Xeon).", "single points in r²SCAN+rVV10, then rev-vdW-DF2, then r²SCAN, then PBE0-D3(BJ), in VASP, 22 runs (2 to 112 atoms): 338 to 3,111 s each on 16 vCPUs (AMD EPYC, Intel Xeon).", "r²SCAN+rVV10 vibrations of the reacting atoms, by finite differences, in VASP, 24 runs (110 to 112 atoms): 664 to 2,633 s each on 16 vCPUs (AMD EPYC, Intel Xeon).", "r²SCAN+rVV10 single points with no spin, opposed spins and as a triplet, in VASP, 12 runs (112 atoms): 437 to 986 s each on 16 vCPUs (AMD EPYC, Intel Xeon).", "r²SCAN+rVV10 relaxation of the film once the gas is taken out, in VASP, with the learned potential PET-MAD choosing the steps, 6 runs (110 atoms): 217 to 383 s each on 16 vCPUs (AMD EPYC).", "r²SCAN+rVV10 relaxation and vibrations of the free gas, in VASP (2 atoms): 370 s on 16 vCPUs (AMD EPYC)."]}